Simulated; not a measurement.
{"formula": "Mn2CoInN", "space_group": "P4/mmm", "property": "electric field gradients and quadrupole couplings", "method": {"name": "r²SCAN", "program": "dft", "known_error": "In our tests on 74 crystals, none a known magnet or with a U, 83 quadrupole couplings lay typically 10% from the measured ones, but small ones can be far off, and in four salts with nearly degenerate d orbitals Fe's Mössbauer splittings were mostly 1.6 to 3 times too large."}, "notes": ["The gradients are for atoms at rest. Vzz is the tensor's principal value of largest size. A coupling is the size of eQVzz/h, for the isotope's tabulated quadrupole moment Q (Stone, IAEA, INDC(NDS)-0833, 2021).", "Spin–orbit coupling is left out, which can move the gradients at and beside In. In our tests it moved some heavy elements' by next to nothing, and Bi's in Bi₂Se₃ by over half.", "The gradients are those of the magnetic state, whose order, uneven filling of the orbitals or slight distortion can give a site a gradient or an asymmetry that the structure's symmetry forbids. Where it makes a site's atoms differ, the largest is given. An NQR line leaves out the hyperfine field of that order, which would split it.", "The remaining notes are on the crystal's structure and ground state.", "r²SCAN can give a metal moments that are too large, or that the real one lacks, and can choose the wrong order.", "r²SCAN's large moments on Mn made several metals' volumes over 5% too large in our tests."], "caution": "Some of these results are doubtful; see the notes after them.", "values": {"sites": {"Mn": {"Vzz_1e21_V_per_m2": -7.88, "asymmetry": 0.17, "isotope": "55Mn", "quadrupole_coupling_size_MHz": 62.8, "highest_NQR_line_MHz": 18.7}, "Co": {"Vzz_1e21_V_per_m2": -5.59, "asymmetry": 0.62, "isotope": "59Co", "quadrupole_coupling_size_MHz": 56.8, "highest_NQR_line_MHz": 11.7}, "In": {"Vzz_1e21_V_per_m2": -2.36, "asymmetry": 0.35, "Vzz_axis": "at 33° to its shortest bond (to Mn)", "isotope": "115In", "quadrupole_coupling_size_MHz": 44.0, "highest_NQR_line_MHz": 7.26}, "N": {"Vzz_1e21_V_per_m2": 1.42, "asymmetry": 0.3, "isotope": "14N", "quadrupole_coupling_size_MHz": 0.703, "highest_NQR_line_MHz": 0.579}}}, "structure": {"cell": {"a": 3.99, "c": 4.022}, "sites": [["Mn", "2e", 0, 0.5, 0.5], ["Co", "1a", 0, 0, 0], ["In", "1c", 0.5, 0.5, 0], ["N", "1b", 0, 0, 0.5]], "relaxed_in": "r²SCAN", "starting_structure": "a calculated one from the Alexandria database"}, "ground_state": {"method": "r²SCAN", "program": "dft", "energy_above_hull_meV_per_atom": 140, "magnetic_order": "antiferromagnetic"}, "notes_on_the_results": {"notes": ["By Löwdin's projections, In's p orbital along the axis of Vzz holds 0.94 electrons, and the two across it 0.92 each on average. These counts move charge from anions to cations, so they compare only between sites with like neighbours, and to about 0.03 electron. In our tests an imbalance of under 0.2 electron followed the gradient poorly.", "At Mn, Co and N, a coarser mesh of k-points may change the gradient by up to a quarter, or by 0.04 × 10²¹ V/m² where it is small.", "The remaining notes are on the crystal's structure and ground state.", "In its magnetic order, a distortion strains the crystal by up to 2.8%, which is averaged out in the structure that is given."]}, "run_times": {"this_property": ["r²SCAN single point with electric field gradients, 2 runs (10 atoms, spin-polarised): 2.3 min (1,584 k-points) and 5.8 min (3,150 k-points) on 16 vCPUs (Intel Xeon).", "r²SCAN single point (10 atoms, 864 k-points, spin-polarised): 2.3 min on 16 vCPUs (Intel Xeon).", "Together these used 2.8 vCPU-hours."]}}